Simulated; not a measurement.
{"formula": "Ac2O2Te", "space_group": "I4/mmm", "property": "band gap under pressure", "method": {"name": "r²SCAN, from cells of slightly less and more volume with the shape and atoms relaxed, at 0 K", "program": "dft", "known_error": "In our tests of r²SCAN on nine mostly stiff crystals without moments, the gap's dE/d ln V was on average 1.0 eV from the measured one and its dE/dP 7 meV per GPa, though a soft crystal's error per GPa can be many times that."}, "notes": ["The slopes leave out spin–orbit coupling, which can change them.", "The remaining notes are on the crystal's structure and ground state.", "The gap in r²SCAN is typically 20 to 30% too narrow, by our tests.", "With spin–orbit coupling a gap in r²SCAN is usually too narrow, so it needn't be nearer the real one than the gap without."], "caution": "Some of these results are doubtful; see the notes after them.", "values": {"gap_slope_with_pressure_meV_per_GPa": 17.7, "gap_slope_with_log_volume_eV": -1.13, "least_direct_gap_slope_with_log_volume_eV": -0.96, "hydrostatic_bulk_modulus_GPa": 64.3}, "structure": {"cell": {"a": 4.258, "c": 13.64}, "sites": [["Ac", "4e", 0, 0, 0.3426], ["O", "4d", 0, 0.5, 0.25], ["Te", "2a", 0, 0, 0]], "relaxed_in": "r²SCAN", "starting_structure": "a calculated one from the Alexandria database"}, "ground_state": {"method": "r²SCAN", "program": "dft", "energy_above_hull_meV_per_atom": 0, "band_gap_eV": 2.65, "band_gap_with_spin_orbit_eV": 2.37, "magnetic_order": "none"}, "notes_on_the_results": {"notes": ["With 2% less and more volume (steps of 0.02 in ln V), and the shape and atoms relaxed, the pressure changes by +1.34 and −1.23 GPa, which is a bulk modulus of 64.3 GPa. Each 1% of volume changes a by 0.27% and c by 0.46%.", "The r²SCAN gap changes by +20 meV when squeezed and by −26 meV when stretched, so dE/d ln V is −1.13 eV and dE/dP is 17.7 meV per GPa.", "The least direct gap changes by +18 meV when squeezed and by −20 meV when stretched, so its dE/d ln V is −0.96 eV and its dE/dP is 14.9 meV per GPa.", "A slope of under 1 eV in the volume is within the method's error, so even its sign is unsure."]}, "run_times": {"this_property": ["r²SCAN relaxation in a fixed cell, 5 runs (5 atoms, 288 k-points): from 33 s (3 steps) to 46 s (4 steps) on 4 vCPUs (Intel Xeon), summing to 3.2 min.", "r²SCAN single point with band energies, 3 runs (5 atoms, 72 k-points, bands at 41 k-points): 11 to 13 s each on 4 vCPUs (Intel Xeon), summing to 35 s.", "Together these used 15 vCPU-minutes."]}}